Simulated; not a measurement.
{"formula": "SrSn2Te4", "space_group": "Cmcm", "property": "Bader charges", "method": {"name": "r²SCAN+rVV10, with Bader's analysis of the density", "program": "our DFT code", "known_error": "In our tests on over 100 crystals, our DFT code's and VASP's mean charges of an element differed by 0.01 e in the median, and by about 0.3 e at most, in perchlorates, where our DFT code's match a calculation with all the electrons."}, "notes": ["Sites are numbered by element in the order of the structure's list, and are given only where an element's atoms differ by 0.05 e or more.", "A Bader charge is not an oxidation state: in a salt it's usually smaller, and in an alloy it also counts how the atoms share the space.", "Our own script averages the atoms' charges, and gives any maximum of the density on a bond between two like atoms of a non-metal or metalloid to those atoms.", "Electrons between the atoms, as in an electride, count as an atom's unless the density has a maximum there.", "The values leave out spin–orbit coupling."], "caution": "The crystal's structure or ground state is in some doubt; see the notes after the results.", "values": {"mean_charges_e": {"Sr": 1.47, "Sn": 0.74, "Te": -0.74}, "charges_of_unlike_sites_e": {"Te1": -0.84, "Te2": -0.83, "Te3": -0.64}, "mean_basin_volumes_Å3": {"Sr": 20.3, "Sn": 25.0, "Te": 40.9}}, "structure": {"cell": {"a": 4.537, "b": 14.917, "c": 13.828}, "sites": [["Sr", "4c", 0, 0.0935, 0.25], ["Sn", "8f", 0, 0.3635, 0.0599], ["Te", "4a", 0, 0, 0], ["Te", "4c", 0, 0.441, 0.25], ["Te", "8f", 0, 0.2694, 0.641]], "relaxed_in": "r²SCAN+rVV10", "starting_structure": "a calculated one from the Alexandria database"}, "ground_state": {"method": "r²SCAN+rVV10", "program": "our DFT code", "energy_above_hull_meV_per_atom": 75, "magnetic_order": "none"}, "notes_on_the_results": {"notes": ["The remaining notes are on the crystal's structure and ground state.", "The ground state's bands, in r²SCAN+rVV10, touch or overlap only slightly, and that functional can close a real gap."]}, "run_times": {"this_property": ["Our DFT code, r²SCAN+rVV10 single point with Bader charges (14 atoms, 192 k-points): 22 s on 16 vCPUs (AMD EPYC)."]}}